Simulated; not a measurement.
{"formula": "YAu4Ga", "space_group": "P2/m", "property": "relaxed structure and formation energy", "method": {"name": "r²SCAN", "program": "dft", "known_error": "On alloys and other crystals with few anions or none in our tests, it missed measured formation enthalpies by 0.05 eV per atom and volumes by 1.5% on average. Its competing phases and elements may have used any of our builds. Put on one zero, their energies agreed within 0.13 meV per atom in nine of ten, but about one magnetic run in fifty ended in another state."}, "notes": ["A learned potential took the relaxation's first steps, and DFT finished it. No distortion of lower symmetry was looked for, except any that an order of spins or orbitals brings, so the crystal may be unstable against one.", "The values with spin–orbit coupling rest on a further run, with no atom moved. All the others leave it out.", "The hull is built from a list of measured and predicted phases of these elements, in the same method. Most of those were relaxed by a learned potential and then loosely by DFT, which in a few left the potential's cell as it was.", "In our tests the cohesive energies of 22 transition metals missed by 0.4 eV per atom on average, and a compound carries its elements' errors in proportion.", "The states at the Fermi level are averaged over about 0.1 eV.", "A label such as Au1 counts that element's sites, in the structure's order.", "The formation energy is relative to hcp Y (ferromagnetic in r²SCAN, unlike the real metal; the moments lower that metal by about 40 meV per Y atom), fcc Au and α-Ga.", "Our list of phases has no other structure of this formula, so none was compared."], "structure": {"cell": {"a": 3.678, "b": 3.696, "c": 8.712, "beta": 98.44}, "sites": [["Y", "1a", 0, 0, 0], ["Au", "2m", 0.0999, 0, 0.3466], ["Au", "2n", 0.4352, 0.5, 0.8177], ["Ga", "1h", 0.5, 0.5, 0.5]], "relaxed_in": "r²SCAN", "before_relaxation": {"source": "a calculated one from the Alexandria database", "space_group": "P2/m", "cell": {"a": 3.711, "b": 3.679, "c": 8.867, "beta": 96.86}, "sites": [["Y", "1a", 0, 0, 0], ["Au", "2m", 0.0831, 0, 0.3449], ["Au", "2n", 0.447, 0.5, 0.8202], ["Ga", "1h", 0.5, 0.5, 0.5]]}}, "values": {"formation_energy_eV_per_atom": -0.474, "energy_above_hull_meV_per_atom": 105, "cohesive_energy_eV_per_atom": 3.92, "band_gap_eV": 0.0, "states_at_fermi_level_per_eV_per_atom": 0.35, "unenhanced_sommerfeld_coefficient_mJ_per_K2_per_mol_of_atoms": 0.82, "density_g_per_cm3": 13.42, "volume_Å3_per_atom": 19.53, "magnetic_order": "none", "formation_energy_with_spin_orbit_eV_per_atom": -0.478, "band_gap_with_spin_orbit_eV": 0.0, "states_at_fermi_level_with_spin_orbit_per_eV_per_atom": 0.34, "dimensions_of_bonding": 3, "is_polar": false, "nearest_neighbours_Å": {"Au–Ga": 2.61, "Y–Au": 2.99}, "neighbours": {"Y": "10 Au (2 at 2.99, 4 at 3.04 and 4 at 3.05 Å) and 4 Y (2 at 3.68 and 2 at 3.70 Å)", "Au1": "4 Ga (2 at 2.61 and 2 at 3.31 Å), 5 Au (1 at 2.87, 2 at 2.92 and 2 at 3.02 Å) and 1 Y at 2.99 Å", "Au2": "1 Ga at 2.81 Å, 5 Au (2 at 2.92, 2 at 3.02 and 1 at 3.14 Å) and 4 Y (2 at 3.04 and 2 at 3.05 Å)", "Ga": "10 Au (4 at 2.61, 2 at 2.81 and 4 at 3.31 Å)"}, "shortest_distances_of_other_pairs_Å": {"Ga–Ga": 3.68}, "lowest_mixture_of_other_formulas": [{"formula": "YAu3", "space_group": "Pmmn", "share_of_atoms": 0.667, "formation_energy_eV_per_atom": -0.759, "structure_is_from": "the Materials Project"}, {"formula": "AuGa", "space_group": "Pnma", "share_of_atoms": 0.333, "formation_energy_eV_per_atom": -0.219, "structure_is_from": "the Materials Project"}], "energy_above_that_mixture_meV_per_atom": 105}, "notes_on_the_results": {"notes": ["No lower state came from starting with parallel spins."]}, "run_times": {"relaxation_and_ground_state": ["The learned potential PET-MAD, first guess at the structure, which DFT may not use (6 atoms): 15 s on 4 vCPUs (Intel Xeon).", "r²SCAN single point, 5 runs (6 atoms): from 7 s (72 k-points, spin-polarised) to 32 s (770 k-points) on 4 vCPUs, summing to 74 s.", "r²SCAN relaxation, 2 runs (6 atoms, 5 steps): 9 s (336 k-points) and 19 s (770 k-points) on 16 vCPUs.", "r²SCAN single point with band energies (6 atoms, 396 k-points, bands at 525 k-points): 7 s on 16 vCPUs (AMD EPYC).", "r²SCAN single point with density of states (6 atoms, 168 k-points, 1,344-point k-mesh for the density of states): 9 s on 16 vCPUs (Intel Xeon).", "r²SCAN+SOC single point with density of states (6 atoms, 168 k-points, 1,344-point k-mesh for the density of states): 16 s on 16 vCPUs (AMD EPYC).", "Together these used 22 vCPU-minutes."]}}